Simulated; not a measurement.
{"formula": "IrTe6Br3", "space_group": "R-3c", "property": "band gap", "method": {"name": "HSE06, without phonons or spin–orbit coupling, but for the values that name the coupling", "program": "dft", "known_error": "In our tests on nine compounds of Pd, Pt or Ir without moments, none an oxide, fluoride or chloride, HSE06 missed the measured gap by 0.3 eV on average, either way."}, "notes": ["In our tests on eight semiconductors of Ru or Ir, HSE06's gaps were 0.3 eV wider than measured on average, and r²SCAN's were the nearer in six.", "The change that spin–orbit coupling makes to the gap is from HSE06 made self-consistent with it.", "HSE06's band edges weren't searched for again with the coupling, so its gap with that may really be narrower.", "Coordinates of k are in the reciprocal axes of the conventional cell."], "caution": "The crystal's structure or ground state is in some doubt; see the notes after the results.", "values": {"band_gap_eV": 1.67, "gap_type": "indirect", "valence_top_at": "Γ", "conduction_bottom_at": "zone-boundary point k = (0.5, 0.5, 0)", "least_direct_gap_eV": 1.81, "least_direct_gap_at": "zone-boundary point k = (0.5, 0.5, 0)", "band_gap_with_spin_orbit_eV": 1.31, "least_direct_gap_with_spin_orbit_eV": 1.6}, "structure": {"cell": {"a": 14.773, "c": 9.832}, "sites": [["Ir", "6a", 0, 0, 0.25], ["Te", "36f", 0.0746, 0.1715, 0.0951], ["Br", "18e", 0.7296, 0, 0.25]], "relaxed_in": "r²SCAN+rVV10", "starting_structure": "a calculated one from the Materials Project"}, "ground_state": {"method": "r²SCAN+rVV10", "program": "dft", "energy_above_hull_meV_per_atom": 0, "band_gap_eV": 1.28, "band_gap_with_spin_orbit_eV": 0.96, "magnetic_order": "none"}, "notes_on_the_results": {"notes": ["The remaining notes are on the crystal's structure and ground state.", "The ground state's band edges weren't searched for again with spin–orbit coupling, so its gap with that may be too wide."]}, "run_times": {"this_property": ["HSE06 single point with band energies (20 atoms, 3×3×3 k-mesh, bands at 3 k-points): 73 s on 16 vCPUs (AMD EPYC).", "HSE06 single point (20 atoms, 2×2×2 k-mesh): 15 s on 16 vCPUs (AMD EPYC).", "HSE06+SOC single point (20 atoms, 2×2×2 k-mesh): 67 s on 32 vCPUs (AMD EPYC).", "Together these used 59 vCPU-minutes."]}}